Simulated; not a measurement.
{"formula": "Zr4ReZn3", "space_group": "P4/mmm", "property": "orbital make-up of the electronic states", "method": {"name": "r²SCAN, with Löwdin's projections of the states", "program": "our DFT code", "known_error": "In our tests on 61 crystals, our DFT code and VASP agreed within 0.05 eV on a centre and 1 point on a share nine times in ten, but another choice of orbitals often changes a share by 10 to 60% of itself, and typically moves a centre by 0.1 eV, or by 0.3 for an early metal's d and 0.7 for a metal's p."}, "notes": ["Our DFT code projects the states on free atoms' orbitals, made orthogonal by Löwdin's method, and our own script averages over energy, so counts and shares are approximate.", "A shell's centre is the mean energy of the middle 80% of its filled states, over all its element's atoms, and its marks are the means around their 10% and 90% points. Its count includes its share of the bonds, so a formally empty shell has one too.", "In our tests against measurement (in arXiv:1505.05245 and arXiv:2007.11150), r²SCAN put the d states of Zn and Cd 1.6 to 3.2 eV too high.", "Energies are from the Fermi level, and states are counted down to −12 eV, or −17 for Zr 4d and Zn 3d. A shell may have gaps between its marks, so its centre is a mean and needn't be a level. Weight in a distant band can pull a mark far out, and the centre too.", "Densities of states are of both spins, and are converged to about 5%, except beside narrow peaks and in dips. Those at the Fermi level are averaged over about 0.1 eV, so beside a steep edge they take in its tail.", "The rest of the states lies in shells that aren't named, such as most elements' outer s, or in no orbital, as between the atoms. Most metals' empty p shells aren't projected on, so their neighbours' counts and shares take in part of that weight.", "These states are calculated without spin–orbit coupling, which would split Re 5d."], "values": {"filled_shells": {"Zr 4d": {"electrons_per_atom": 3.4, "centre_eV": -1.86, "lower_mark_eV": -4.7, "upper_mark_eV": -0.4}, "Re 5d": {"electrons_per_atom": 6.1, "centre_eV": -2.05, "lower_mark_eV": -3.6, "upper_mark_eV": -0.8}, "Zn 3d": {"electrons_per_atom": 9.9, "centre_eV": -7.19, "lower_mark_eV": -7.3, "upper_mark_eV": -7.0}}, "states_at_the_fermi_level_per_eV_per_atom": 0.4, "mean_states_per_eV_per_atom_in_ranges_from_the_fermi_level": {"−1.5 to 0 eV": 0.84, "−0.3 to 0 eV": 0.56, "0 to 0.3 eV": 0.39, "0 to 1.5 eV": 0.54}, "shares_at_the_fermi_level_percent": {"Zr 4d": 66, "Re 5d": 8, "Zn 3d": 1, "the rest": 25}, "states_at_the_fermi_level_per_eV_per_atom_of_its_element": {"Zr 4d": 0.54, "Re 5d": 0.24, "Zn 3d": 0.009}}, "structure": {"cell": {"a": 3.339, "c": 13.154}, "sites": [["Zr", "2g", 0, 0, 0.1193], ["Zr", "2g", 0, 0, 0.3736], ["Re", "1c", 0.5, 0.5, 0], ["Zn", "1d", 0.5, 0.5, 0.5], ["Zn", "2h", 0.5, 0.5, 0.2489]], "relaxed_in": "r²SCAN", "starting_structure": "a calculated one from the Alexandria database"}, "ground_state": {"method": "r²SCAN", "program": "our DFT code", "energy_above_hull_meV_per_atom": 0, "magnetic_order": "none"}, "notes_on_the_results": {"notes": ["Within 1.5 eV of the Fermi level the density of states, per eV and atom and averaged over about 0.1 eV, is highest (1.08) at the upper end of that range. Within 1.5 eV of the Fermi level it is lowest (0.24) at +0.40 eV."]}, "run_times": {"this_property": ["Our DFT code, r²SCAN single point with density of states (8 atoms, 363 k-points, 2,000-point k-mesh for the density of states): 21 s on 16 vCPUs (Intel Xeon)."]}}